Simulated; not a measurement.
{"material": "Zn₀.₅Mg₀.₅S₀.₁₂₅Se₀.₈₇₅/In₀.₀₆₂₅Al₀.₉₃₇₅As on GaAs(110)", "family": "junctions between semiconductors of different families", "design": {"substrate": "GaAs", "face": "110", "first": "Zn0.5Mg0.5S0.125Se0.875", "second": "In0.0625Al0.9375As"}, "junction": "Zn₀.₅Mg₀.₅S₀.₁₂₅Se₀.₈₇₅/In₀.₀₆₂₅Al₀.₉₃₇₅As on GaAs(110)", "substrate": "GaAs", "face": "110", "method": "VASP. Each layer is strained to the substrate's lattice and relaxed in r²SCAN+rVV10. Its band edges are HSE06's, plus the shift that spin–orbit coupling gives the valence edge in r²SCAN. A superlattice of the two, relaxed in r²SCAN, lines them up. An alloy's conduction edge is the centre of its lowest unfolded valley. Its valence edge comes from the centre of its cell's three top levels, split again by the standard three-band formula, with its parents' calculated splitting under this strain and the cell's own strength of spin–orbit coupling.", "check_against_measurements": {"summary": "Against 14 measured junctions between families, the barrier for holes missed by 0.38 eV on average and by up to 0.75. Ten have germanium or its tin alloy as one side, six of them from one laboratory, and all ten steps came out too large in size. Only two join a III–V to a II–VI, and both came out about 0.2 eV too small. The other two, with silicon and copper chloride, came out 0.6 eV too small, and silicon-rich layers were left out of these rules after that was seen. Ten were measured on (001), where the offset depends on the interface's make-up, and all were calculated on (110). Barriers for electrons missed by 0.34 on average, their changes were no better than predicting none, and the gaps weren't scored.", "properties": {"barrier for holes": {"bar": "missed, with values 0.38 eV off on average against a bar of 0.34, though its error in a change is 0.17 where predicting no change has 0.49", "least_change_taken_as_resolved": "0.65 eV"}}, "failed": {"barrier for electrons": "an error in a change of 0.34 eV, against a bar of 0.17 and 0.33 for predicting no change"}}, "limits": "The atoms are at rest and the interfaces abrupt. Each layer is taken as coherent and uniform, whether or not it could be grown so. This method's gaps are mostly too small, by up to about 0.3 eV in cubic III–V compounds, 0.5 in cubic II–VI ones and 0.9 in ZnO, so it can close a narrow gap that is really open. Real interfaces between families mix and dope each other, which is left out. Against the centre of the top levels in cells of 256 atoms, in r²SCAN without spin–orbit coupling, an alloy's valence edge was mostly within 0.04 eV, but up to 0.12 too low in alloys of very unlike anions, whose highest, partly localised level lay up to 0.18 above it. The small cell also mixes the valleys, so the conduction edge can lie 0.3 eV above the cell's lowest level, and is then uncertain by about 0.1.", "definition": "A barrier is the step in energy that a carrier meets in passing from the first layer into the second, as the mean of the superlattice's two interfaces. For electrons it is the second layer's conduction edge less the first's, and for holes the first layer's valence edge less the second's.", "barriers_eV": {"HSE06": {"electrons": -0.029, "holes": -1.025}, "HSE06 with spin–orbit coupling": {"electrons": -0.029, "holes": -1.02}}, "alignment_as_calculated": "of type I, with both carriers in the second layer, though its smaller barrier is near enough to zero for the method's error to change the type", "first_layer": {"material": "Zn0.5Mg0.5S0.125Se0.875", "cell": "one special quasirandom structure of 32 atoms", "unstrained_a_by_Vegards_law_A": 5.755, "mean_strain_in_plane_percent": -1.81, "strain_along_growth_axis_percent": 1.66, "mean_tensile_stress_in_plane_GPa": -1.8, "mean_bond_lengths_A": {"Mg–S": 2.439, "Mg–Se": 2.537, "Zn–S": 2.347, "Zn–Se": 2.443}, "band_gap_eV": {"HSE06": 3.038, "HSE06 with spin–orbit coupling": 2.947}, "HSE06_valleys_above_conduction_edge_eV": {"Γ": [0.0], "X": [0.91, 0.9, 0.76], "Δ": [1.08, 1.07, 0.95], "L": [1.4, 1.43, 1.21, 1.2]}, "splitting_of_top_two_valence_bands_from_its_parents_under_this_strain_eV": 0.107, "small_cells_own_highest_level_above_the_valence_edge_eV": 0.002, "structure_before_relaxing": {"cell_A": [[7.992, 0.0, 0.0], [0.0, 11.302, 0.0], [0.0, 0.0, 8.228]], "symbols": ["Zn", "S", "Zn", "Se", "Mg", "Se", "Zn", "Se", "Mg", "Se", "Mg", "Se", "Mg", "Se", "Zn", "Se", "Zn", "Se", "Mg", "Se", "Zn", "Se", "Zn", "Se", "Zn", "Se", "Mg", "S", "Mg", "Se", "Mg", "Se"], "positions_A": [[0.0, 0.0, 1.029], [0.0, 1.413, 3.086], [1.998, 2.826, 3.086], [1.998, 4.238, 1.029], [0.0, 0.0, 5.143], [0.0, 1.413, 7.2], [1.998, 2.826, 7.2], [1.998, 4.238, 5.143], [0.0, 5.651, 1.029], [0.0, 7.064, 3.086], [1.998, 8.476, 3.086], [1.998, 9.889, 1.029], [0.0, 5.651, 5.143], [0.0, 7.064, 7.2], [1.998, 8.476, 7.2], [1.998, 9.889, 5.143], [3.996, 0.0, 1.029], [3.996, 1.413, 3.086], [5.994, 2.826, 3.086], [5.994, 4.238, 1.029], [3.996, 0.0, 5.143], [3.996, 1.413, 7.2], [5.994, 2.826, 7.2], [5.994, 4.238, 5.143], [3.996, 5.651, 1.029], [3.996, 7.064, 3.086], [5.994, 8.476, 3.086], [5.994, 9.889, 1.029], [3.996, 5.651, 5.143], [3.996, 7.064, 7.2], [5.994, 8.476, 7.2], [5.994, 9.889, 5.143]]}, "structure_after_relaxing": {"cell_A": [[7.992, 0.0, 0.0], [0.0, 11.302, 0.0], [0.0, 0.0, 8.274]], "symbols": ["Zn", "S", "Zn", "Se", "Mg", "Se", "Zn", "Se", "Mg", "Se", "Mg", "Se", "Mg", "Se", "Zn", "Se", "Zn", "Se", "Mg", "Se", "Zn", "Se", "Zn", "Se", "Zn", "Se", "Mg", "S", "Mg", "Se", "Mg", "Se"], "positions_A": [[-0.024, 0.06, 1.066], [0.065, 1.372, 3.009], [1.972, 2.724, 3.069], [2.041, 4.128, 1.047], [0.018, 0.131, 5.119], [-0.009, 1.433, 7.32], [2.017, 2.788, 7.27], [1.993, 4.053, 5.156], [0.018, 5.652, 1.023], [-0.04, 7.067, 3.11], [2.001, 8.53, 3.101], [1.989, 9.954, 0.986], [0.011, 5.636, 5.201], [0.042, 7.133, 7.251], [2.024, 8.536, 7.273], [2.034, 9.897, 5.244], [4.026, 0.006, 1.016], [3.95, 1.31, 3.095], [6.049, 2.743, 3.05], [5.938, 4.205, 0.974], [3.978, 0.042, 5.198], [4.002, 1.376, 7.256], [5.973, 2.805, 7.265], [6.005, 4.102, 5.206], [3.962, 5.621, 1.008], [3.998, 6.995, 3.026], [5.95, 8.607, 3.007], [6.009, 10.054, 1.048], [3.993, 5.622, 5.174], [3.967, 7.064, 7.304], [5.99, 8.628, 7.344], [5.959, 9.951, 5.167]]}}, "second_layer": {"material": "In0.0625Al0.9375As", "cell": "one special quasirandom structure of 32 atoms", "unstrained_a_by_Vegards_law_A": 5.692, "mean_strain_in_plane_percent": -0.72, "strain_along_growth_axis_percent": 0.42, "mean_tensile_stress_in_plane_GPa": -1.1, "mean_bond_lengths_A": {"Al–As": 2.448, "In–As": 2.586}, "band_gap_eV": {"HSE06": 1.984, "HSE06 with spin–orbit coupling": 1.897}, "HSE06_valleys_above_conduction_edge_eV": {"X": [0.05, 0.05, 0.0], "Δ": [0.19, 0.19, 0.14], "Γ": [0.74], "L": [0.85, 0.85, 0.74, 0.74]}, "splitting_of_top_two_valence_bands_from_its_parents_under_this_strain_eV": 0.058, "small_cells_own_highest_level_above_the_valence_edge_eV": -0.003, "structure_before_relaxing": {"cell_A": [[7.992, 0.0, 0.0], [0.0, 11.302, 0.0], [0.0, 0.0, 8.085]], "symbols": ["In", "As", "Al", "As", "Al", "As", "Al", "As", "Al", "As", "Al", "As", "Al", "As", "Al", "As", "Al", "As", "Al", "As", "Al", "As", "Al", "As", "Al", "As", "Al", "As", "Al", "As", "Al", "As"], "positions_A": [[0.0, 0.0, 1.011], [0.0, 1.413, 3.032], [1.998, 2.826, 3.032], [1.998, 4.238, 1.011], [0.0, 0.0, 5.053], [0.0, 1.413, 7.074], [1.998, 2.826, 7.074], [1.998, 4.238, 5.053], [0.0, 5.651, 1.011], [0.0, 7.064, 3.032], [1.998, 8.476, 3.032], [1.998, 9.889, 1.011], [0.0, 5.651, 5.053], [0.0, 7.064, 7.074], [1.998, 8.476, 7.074], [1.998, 9.889, 5.053], [3.996, 0.0, 1.011], [3.996, 1.413, 3.032], [5.994, 2.826, 3.032], [5.994, 4.238, 1.011], [3.996, 0.0, 5.053], [3.996, 1.413, 7.074], [5.994, 2.826, 7.074], [5.994, 4.238, 5.053], [3.996, 5.651, 1.011], [3.996, 7.064, 3.032], [5.994, 8.476, 3.032], [5.994, 9.889, 1.011], [3.996, 5.651, 5.053], [3.996, 7.064, 7.074], [5.994, 8.476, 7.074], [5.994, 9.889, 5.053]]}, "structure_after_relaxing": {"cell_A": [[7.992, 0.0, 0.0], [0.0, 11.302, 0.0], [0.0, 0.0, 8.083]], "symbols": ["In", "As", "Al", "As", "Al", "As", "Al", "As", "Al", "As", "Al", "As", "Al", "As", "Al", "As", "Al", "As", "Al", "As", "Al", "As", "Al", "As", "Al", "As", "Al", "As", "Al", "As", "Al", "As"], "positions_A": [[-0.0, 0.01, 1.01], [0.0, 1.495, 3.13], [2.016, 2.854, 3.045], [1.998, 4.234, 1.01], [0.0, 0.003, 5.052], [0.0, 1.495, 6.974], [2.016, 2.854, 7.06], [2.009, 4.257, 5.052], [-0.0, 5.655, 1.01], [-0.0, 7.058, 3.032], [2.011, 8.458, 3.048], [2.094, 9.798, 1.01], [-0.0, 5.658, 5.052], [-0.0, 7.058, 7.073], [2.011, 8.458, 7.057], [1.998, 9.884, 5.052], [3.996, 0.003, 1.01], [3.996, 1.407, 3.031], [5.976, 2.854, 3.045], [5.994, 4.234, 1.01], [3.996, 0.004, 5.052], [3.996, 1.407, 7.074], [5.976, 2.854, 7.06], [5.983, 4.257, 5.052], [3.996, 5.653, 1.01], [3.996, 7.036, 3.042], [5.981, 8.458, 3.048], [5.898, 9.798, 1.01], [3.996, 5.657, 5.052], [3.996, 7.036, 7.063], [5.981, 8.458, 7.057], [5.994, 9.884, 5.052]]}}, "superlattice_before_relaxing": {"cell_A": [[7.992, 0.0, 0.0], [0.0, 11.302, 0.0], [0.0, 0.0, 32.715]], "symbols": ["Zn", "S", "Zn", "Se", "Mg", "Se", "Zn", "Se", "Mg", "Se", "Mg", "Se", "Mg", "Se", "Zn", "Se", "Zn", "Se", "Mg", "Se", "Zn", "Se", "Zn", "Se", "Zn", "Se", "Mg", "S", "Mg", "Se", "Mg", "Se", "Zn", "S", "Zn", "Se", "Mg", "Se", "Zn", "Se", "Mg", "Se", "Mg", "Se", "Mg", "Se", "Zn", "Se", "Zn", "Se", "Mg", "Se", "Zn", "Se", "Zn", "Se", "Zn", "Se", "Mg", "S", "Mg", "Se", "Mg", "Se", "In", "As", "Al", "As", "Al", "As", "Al", "As", "Al", "As", "Al", "As", "Al", "As", "Al", "As", "Al", "As", "Al", "As", "Al", "As", "Al", "As", "Al", "As", "Al", "As", "Al", "As", "Al", "As", "In", "As", "Al", "As", "Al", "As", "Al", "As", "Al", "As", "Al", "As", "Al", "As", "Al", "As", "Al", "As", "Al", "As", "Al", "As", "Al", "As", "Al", "As", "Al", "As", "Al", "As", "Al", "As"], "positions_A": [[7.968, 0.06, 1.066], [0.065, 1.372, 3.009], [1.972, 2.724, 3.069], [2.041, 4.128, 1.047], [0.018, 0.131, 5.119], [7.983, 1.433, 7.32], [2.017, 2.788, 7.27], [1.993, 4.053, 5.156], [0.018, 5.652, 1.023], [7.952, 7.067, 3.11], [2.001, 8.53, 3.101], [1.989, 9.954, 0.986], [0.011, 5.636, 5.201], [0.042, 7.133, 7.251], [2.024, 8.536, 7.273], [2.034, 9.897, 5.244], [4.026, 0.006, 1.016], [3.95, 1.31, 3.095], [6.049, 2.743, 3.05], [5.938, 4.205, 0.974], [3.978, 0.042, 5.198], [4.002, 1.376, 7.256], [5.973, 2.805, 7.265], [6.005, 4.102, 5.206], [3.962, 5.621, 1.008], [3.998, 6.995, 3.026], [5.95, 8.607, 3.007], [6.009, 10.054, 1.048], [3.993, 5.622, 5.174], [3.967, 7.064, 7.304], [5.99, 8.628, 7.344], [5.959, 9.951, 5.167], [7.968, 0.06, 9.34], [0.065, 1.372, 11.283], [1.972, 2.724, 11.343], [2.041, 4.128, 9.321], [0.018, 0.131, 13.393], [7.983, 1.433, 15.594], [2.017, 2.788, 15.544], [1.993, 4.053, 13.429], [0.018, 5.652, 9.297], [7.952, 7.067, 11.383], [2.001, 8.53, 11.374], [1.989, 9.954, 9.26], [0.011, 5.636, 13.475], [0.042, 7.133, 15.524], [2.024, 8.536, 15.547], [2.034, 9.897, 13.518], [4.026, 0.006, 9.29], [3.95, 1.31, 11.369], [6.049, 2.743, 11.324], [5.938, 4.205, 9.248], [3.978, 0.042, 13.472], [4.002, 1.376, 15.529], [5.973, 2.805, 15.539], [6.005, 4.102, 13.48], [3.962, 5.621, 9.282], [3.998, 6.995, 11.3], [5.95, 8.607, 11.281], [6.009, 10.054, 9.322], [3.993, 5.622, 13.448], [3.967, 7.064, 15.578], [5.99, 8.628, 15.618], [5.959, 9.951, 13.44], [7.992, 0.01, 17.558], [7.992, 1.495, 19.678], [2.016, 2.854, 19.592], [1.998, 4.234, 17.558], [7.992, 0.003, 21.6], [7.992, 1.495, 23.522], [2.016, 2.854, 23.607], [2.009, 4.257, 21.6], [7.992, 5.655, 17.558], [7.992, 7.058, 19.579], [2.011, 8.458, 19.595], [2.094, 9.798, 17.558], [7.992, 5.658, 21.6], [7.992, 7.058, 23.62], [2.011, 8.458, 23.604], [1.998, 9.884, 21.6], [3.996, 0.003, 17.558], [3.996, 1.407, 19.578], [5.976, 2.854, 19.592], [5.994, 4.234, 17.558], [3.996, 0.004, 21.6], [3.996, 1.407, 23.621], [5.976, 2.854, 23.607], [5.983, 4.257, 21.6], [3.996, 5.653, 17.558], [3.996, 7.036, 19.589], [5.981, 8.458, 19.595], [5.898, 9.798, 17.558], [3.996, 5.657, 21.6], [3.996, 7.036, 23.611], [5.981, 8.458, 23.604], [5.994, 9.884, 21.6], [7.992, 0.01, 25.642], [7.992, 1.495, 27.762], [2.016, 2.854, 27.676], [1.998, 4.234, 25.642], [7.992, 0.003, 29.683], [7.992, 1.495, 31.605], [2.016, 2.854, 31.691], [2.009, 4.257, 29.683], [7.992, 5.655, 25.642], [7.992, 7.058, 27.663], [2.011, 8.458, 27.679], [2.094, 9.798, 25.642], [7.992, 5.658, 29.683], [7.992, 7.058, 31.704], [2.011, 8.458, 31.688], [1.998, 9.884, 29.683], [3.996, 0.003, 25.642], [3.996, 1.407, 27.662], [5.976, 2.854, 27.676], [5.994, 4.234, 25.642], [3.996, 0.004, 29.683], [3.996, 1.407, 31.705], [5.976, 2.854, 31.691], [5.983, 4.257, 29.683], [3.996, 5.653, 25.642], [3.996, 7.036, 27.673], [5.981, 8.458, 27.679], [5.898, 9.798, 25.642], [3.996, 5.657, 29.683], [3.996, 7.036, 31.694], [5.981, 8.458, 31.688], [5.994, 9.884, 29.683]]}, "superlattice_after_relaxing": {"cell_A": [[7.992, 0.0, 0.0], [0.0, 11.302, 0.0], [0.0, 0.0, 32.715]], "symbols": ["Zn", "S", "Zn", "Se", "Mg", "Se", "Zn", "Se", "Mg", "Se", "Mg", "Se", "Mg", "Se", "Zn", "Se", "Zn", "Se", "Mg", "Se", "Zn", "Se", "Zn", "Se", "Zn", "Se", "Mg", "S", "Mg", "Se", "Mg", "Se", "Zn", "S", "Zn", "Se", "Mg", "Se", "Zn", "Se", "Mg", "Se", "Mg", "Se", "Mg", "Se", "Zn", "Se", "Zn", "Se", "Mg", "Se", "Zn", "Se", "Zn", "Se", "Zn", "Se", "Mg", "S", "Mg", "Se", "Mg", "Se", "In", "As", "Al", "As", "Al", "As", "Al", "As", "Al", "As", "Al", "As", "Al", "As", "Al", "As", "Al", "As", "Al", "As", "Al", "As", "Al", "As", "Al", "As", "Al", "As", "Al", "As", "Al", "As", "In", "As", "Al", "As", "Al", "As", "Al", "As", "Al", "As", "Al", "As", "Al", "As", "Al", "As", "Al", "As", "Al", "As", "Al", "As", "Al", "As", "Al", "As", "Al", "As", "Al", "As", "Al", "As"], "positions_A": [[7.942, 0.039, 0.959], [0.044, 1.259, 2.991], [1.967, 2.594, 3.044], [2.052, 4.095, 1.061], [0.027, 0.023, 5.099], [7.983, 1.333, 7.287], [2.018, 2.689, 7.24], [1.987, 3.946, 5.119], [0.013, 5.63, 0.982], [7.972, 6.978, 3.112], [2.026, 8.432, 3.062], [1.987, 9.896, 0.956], [0.014, 5.539, 5.194], [0.031, 7.033, 7.241], [2.018, 8.433, 7.246], [2.038, 9.792, 5.211], [4.051, -0.012, 0.889], [3.955, 1.186, 3.06], [6.034, 2.64, 3.051], [5.932, 4.148, 0.979], [3.983, -0.062, 5.176], [4.004, 1.272, 7.239], [5.973, 2.709, 7.244], [6.0, 4.016, 5.187], [3.972, 5.665, 0.919], [4.015, 6.9, 3.037], [5.966, 8.499, 2.948], [6.007, 9.906, 0.921], [3.977, 5.518, 5.171], [3.964, 6.964, 7.284], [5.978, 8.533, 7.279], [5.967, 9.85, 5.102], [7.962, -0.047, 9.302], [0.05, 1.269, 11.242], [1.964, 2.614, 11.294], [2.043, 4.037, 9.287], [0.039, 0.039, 13.352], [7.991, 1.474, 15.454], [2.015, 2.866, 15.596], [1.994, 3.952, 13.363], [0.022, 5.563, 9.296], [7.971, 6.974, 11.396], [2.018, 8.442, 11.356], [1.988, 9.852, 9.237], [0.021, 5.513, 13.47], [0.066, 6.98, 15.575], [2.032, 8.484, 15.62], [2.032, 9.78, 13.525], [4.029, -0.096, 9.284], [3.946, 1.199, 11.372], [6.035, 2.646, 11.322], [5.947, 4.104, 9.239], [3.972, -0.059, 13.497], [3.997, 1.36, 15.544], [5.977, 2.869, 15.632], [5.995, 4.019, 13.459], [3.971, 5.526, 9.271], [4.015, 6.918, 11.277], [5.974, 8.514, 11.247], [6.008, 9.939, 9.273], [3.975, 5.495, 13.383], [3.942, 6.918, 15.521], [5.975, 8.454, 15.501], [5.972, 9.864, 13.395], [7.989, 0.019, 17.655], [7.991, 1.597, 19.701], [2.015, 2.954, 19.623], [2.002, 4.277, 17.567], [7.99, 0.097, 21.627], [7.991, 1.583, 23.556], [2.014, 2.946, 23.639], [2.006, 4.353, 21.633], [8.004, 5.674, 17.637], [7.99, 7.154, 19.594], [2.013, 8.552, 19.618], [2.109, 9.864, 17.574], [7.99, 5.756, 21.618], [7.99, 7.158, 23.634], [2.01, 8.556, 23.627], [1.997, 9.977, 21.622], [3.999, 0.055, 17.626], [3.992, 1.511, 19.598], [5.973, 2.956, 19.617], [5.993, 4.3, 17.574], [3.997, 0.095, 21.614], [3.995, 1.501, 23.632], [5.976, 2.945, 23.631], [5.983, 4.351, 21.629], [3.988, 5.672, 17.626], [3.997, 7.127, 19.603], [5.977, 8.563, 19.627], [5.879, 9.875, 17.596], [3.996, 5.752, 21.623], [3.995, 7.134, 23.635], [5.98, 8.557, 23.644], [5.994, 9.975, 21.64], [7.991, 0.11, 25.691], [7.991, 1.606, 27.812], [2.013, 2.972, 27.724], [1.995, 4.329, 25.673], [7.987, 0.102, 29.728], [7.981, 1.471, 31.745], [2.003, 2.829, 31.687], [2.0, 4.356, 29.763], [7.991, 5.749, 25.645], [7.992, 7.144, 27.66], [2.01, 8.542, 27.689], [2.095, 9.896, 25.662], [7.987, 5.781, 29.701], [7.979, 7.19, 31.685], [1.988, 8.543, 31.64], [2.0, 9.993, 29.67], [3.994, 0.105, 25.654], [3.992, 1.525, 27.66], [5.975, 2.966, 27.7], [5.994, 4.331, 25.659], [3.995, 0.104, 29.658], [4.004, 1.452, 31.688], [5.986, 2.85, 31.64], [5.987, 4.359, 29.719], [3.994, 5.745, 25.664], [3.992, 7.112, 27.706], [5.978, 8.537, 27.709], [5.895, 9.896, 25.683], [3.997, 5.772, 29.751], [4.0, 7.176, 31.75], [5.997, 8.59, 31.706], [5.986, 9.989, 29.694]]}, "run_times": ["r²SCAN+rVV10 relaxation of a strained layer in VASP, 2 runs (32 atoms): 859 to 3,424 s each on 16 vCPUs (AMD EPYC).", "r²SCAN and HSE06 levels of a strained layer in VASP, 2 runs (32 atoms): 621 to 1,463 s each on 16 vCPUs (AMD EPYC).", "r²SCAN levels of a strained layer, without and with spin–orbit coupling, in VASP, 2 runs (32 atoms): 259 to 817 s each on 16 vCPUs (AMD EPYC, Intel Xeon).", "r²SCAN relaxation of the superlattice in VASP (128 atoms): 2,471 s on 60 vCPUs (AMD EPYC)."]}